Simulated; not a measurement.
{"formula": "YAlTeO6", "space_group": "P-31c", "property": "Seebeck coefficient against doping and temperature", "of": {"carriers": "electrons"}, "method": {"name": "Boltzmann equation at a constant relaxation time, on HSE06's bands with spin–orbit coupling", "program": "The DFT code and BoltzTraP2 26.3.1", "known_error": "In our only tests with gaps over 1 eV in r²SCAN, on three oxides and TiCoSb, whose gaps reach 2.2 eV, it fell short of all 14 measured coefficients, typically by a third. Our tests had bands that were fitted to HSE06's levels at fewer k-points. Our checks add no k-points between the lines that a note describes, so a value can occasionally be off by several times what they show, above all where many bands cross near an edge, as in a supercell."}, "notes": ["Each mass is that of one parabolic band with as many electrons and the same conductivity or Seebeck coefficient.", "The values without an axis are for grains of all orientations side by side.", "While one sign of carrier conducts, the coefficient depends on how the relaxation time changes with energy, and not on its length. The second set of values has scattering in proportion to the density of states, which in doped crystals missed measurements by more, nearly always falling short, and sometimes had the wrong sign.", "Doping only moves the Fermi level in the static crystal's bands, which is crude at 10²¹ per cm³. Phonon drag and polarons are left out, and whether the crystal can be so doped or so heated isn't calculated.", "The remaining notes are on the crystal's structure and ground state.", "The gap in r²SCAN is typically 20 to 30% too narrow, by our tests."], "values": {"net_doping_per_cm3": [1e+18, 1e+19, 1e+20, 1e+21], "seebeck_coefficient_microvolt_per_K": {"300 K": [-420, -228, -78, -57], "600 K": [-522, -326, -158, -91], "900 K": [-610, -413, -234, -120]}, "seebeck_coefficient_with_scattering_by_density_of_states_microvolt_per_K": {"300 K": [-372, -182, -42, 34], "600 K": [-457, -261, -85, 44], "900 K": [-518, -320, -133, 16]}, "seebeck_coefficient_by_axis_microvolt_per_K": {"a": {"300 K": [-420, -228, -78, -50], "600 K": [-520, -325, -155, -79], "900 K": [-602, -406, -225, -104]}, "c": {"300 K": [-418, -226, -77, null], "600 K": [-525, -330, -166, null], "900 K": [-628, -432, -257, null]}}, "conductivity_over_relaxation_time_1e18_per_ohm_m_s": {"300 K": [0.048, 0.48, 4.3, 26], "600 K": [0.043, 0.43, 3.9, 23], "900 K": [0.034, 0.33, 3.0, 19]}, "conductivity_over_relaxation_time_by_axis_1e18_per_ohm_m_s": {"a": {"300 K": [0.053, 0.53, 4.8, 27], "600 K": [0.048, 0.47, 4.3, 23], "900 K": [0.037, 0.36, 3.3, 19]}, "c": {"300 K": [0.038, 0.37, 3.4, null], "600 K": [0.034, 0.33, 3.1, null], "900 K": [0.028, 0.27, 2.6, null]}}, "fermi_level_above_the_conduction_band_bottom_eV": {"300 K": [-0.06, 0.01, 0.13, 0.35], "600 K": [-0.18, -0.06, 0.1, 0.32], "900 K": [-0.34, -0.16, 0.03, 0.28]}, "conductivity_mass_in_electron_masses": {"300 K": [0.58, 0.59, 0.65, 1.1], "600 K": [0.65, 0.66, 0.73, 1.2], "900 K": [0.84, 0.85, 0.93, 1.5]}, "seebeck_mass_in_electron_masses": {"300 K": [0.56, 0.56, 0.58, 1.9], "600 K": [0.62, 0.63, 0.71, 1.6], "900 K": [0.82, 0.83, 0.92, 1.5]}, "highest_power_factor_over_relaxation_time_1e10_W_per_m_K2_s": {"300 K": 8.4, "600 K": 19, "900 K": 27}, "doping_at_that_power_factor_per_cm3": {"300 K": 1e+21, "600 K": 1e+21, "900 K": 9e+20}, "seebeck_coefficient_at_that_power_factor_microvolt_per_K": {"300 K": -57, "600 K": -91, "900 K": -123}, "with_a_coefficient_of_at_least_100_microvolt_per_K": {"highest_power_factor_over_relaxation_time_1e10_W_per_m_K2_s": {"300 K": 3.0, "600 K": 18}, "doping_at_that_power_factor_per_cm3": {"300 K": 3e+19, "600 K": 7e+20}, "seebeck_coefficient_at_that_power_factor_microvolt_per_K": {"300 K": -140, "600 K": -100}}, "gap_of_these_bands_eV": 5.64}, "structure": {"cell": {"a": 5.017, "c": 9.79}, "sites": [["Y", "2b", 0, 0, 0], ["Al", "2c", "1/3", "2/3", 0.25], ["Te", "2d", "2/3", "1/3", 0.25], ["O", "12i", 0.002, 0.3666, 0.1421]], "relaxed_in": "r²SCAN", "starting_structure": "a calculated one from the Alexandria database"}, "ground_state": {"method": "r²SCAN", "program": "dft", "energy_above_hull_meV_per_atom": 0, "magnetic_order": "none"}, "notes_on_the_results": {"notes": ["HSE06's levels were calculated at every k-point. A rough fit to them, from r²SCAN's bands, served only to choose the first of those k-points.", "The bands have a gap of 5.64 eV, against a gap of 4.49 eV in r²SCAN with spin–orbit coupling.", "Within 0.3 eV of their bottom, the conduction bands have minima at Γ (one valley) and at M (3 valleys, 0.29 eV higher). Valleys with a barrier of under 15 meV between them count as one. Where two bands cross, the interpolation can make the crossing look like a valley.", "The sums count the calculated bands' states within 1.2 eV of the band edges, with BoltzTraP2's limit on the Fermi function's argument (fd._FD_XMAX) set to 60. For the second set, our script finds the mean squared velocity at each energy in bins of 0.005 meV, on up to eight randomly shifted k-meshes.", "BoltzTraP2 interpolated the bands from 321 k-points that symmetry leaves distinct, and misses further points near the edges by about 3 meV. The crystal's lattice planes lie up to 9.8 Å apart, so each k-point near a band edge was put on a line of 16 across the zone, at right angles to those planes. As a check, the sums were repeated with lines of half as many, and with a Fourier series that is smoother from one line to the next, each time with other random shifts. That changes the given tables of Seebeck coefficients and conductivities by 5% or less, with a coefficient's size taken as at least 86 μV/K and at most 500. Any that it changes by over 5%, or doesn't give, is null, as is an axis's coefficient wherever its conductivity is. So is any mass or power factor that rests on one, or itself changes by over 10%, or whose best doping isn't settled.", "The highest power factor is sought among the dopings of 10¹⁷ to 10²¹ per cm³ that give the coefficient the carriers' own sign, and leave the Fermi level within 0.5 eV of the gap. At 300 and 600 K it is still rising at one of those limits. At 300 and 600 K its coefficient is under 100 μV/K in size, so the carriers' own conduction of heat would leave a poor thermoelectric."]}, "run_times": {"this_property": ["r²SCAN+SOC single point with band energies, 4 runs (18 atoms, 48 k-points): from 7 s (bands at 8 k-points) to 26 s (bands at 88 k-points) on 16 vCPUs (AMD EPYC), summing to 58 s.", "Gaussian-process model of a hybrid's correction to the bands, 3 runs: 1 to 2 s each on 4 vCPUs (AMD EPYC), summing to 4 s.", "HSE06+SOC single point with band energies, 3 runs (18 atoms, 32 k-points, light settings): from 1.7 min to 2.2 min (both of those: bands at 9 k-points) on 16 vCPUs (AMD EPYC), summing to 6.0 min.", "HSE06+SOC single point with band energies, 6 runs (18 atoms, 32 k-points, light settings): from 8.7 min to 15 min (both of those: bands at 59 k-points) on 16 vCPUs (Intel Xeon), summing to 66 min.", "BoltzTraP2, band interpolation and Boltzmann transport, 3 runs (18 atoms, 16 bands): from 46 s (165 irreducible k-points) to 50 s (321 irreducible k-points) on 4 vCPUs (AMD EPYC), summing to 2.4 min.", "BoltzTraP2, band interpolation and search for valleys (18 atoms, 16 bands, 85 irreducible k-points): 4 s on 4 vCPUs (AMD EPYC).", "Together these used 20 vCPU-hours."]}}